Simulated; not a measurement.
{"formula": "Na3Tl2InO6", "space_group": "C2/m", "property": "refractive index and optical absorption", "method": {"name": "r²SCAN by independent particles, moved to HSE06's gap, without excitons, local fields, phonons or spin–orbit coupling", "program": "dft", "known_error": "In our tests on 54 crystals with direct gaps over 1.2 eV, it missed the refractive index measured below the gap by 3% on average, while Abbe numbers were about a quarter too high, and absorption near the edge was often only half the measured."}, "notes": ["If p, d or f levels of Tl form a band edge, spin–orbit coupling mixes them, which can brighten a weak or forbidden transition, though not one that parity forbids.", "The onsets share the error of HSE06's gap. In our tests on 31 oxides and halides of Zn, Cd, Ga, In, Ge, Sn or Sb, HSE06's gap was nearly always narrower than the measured one, by 0.55 eV on average.", "The remaining notes are on the crystal's structure and ground state.", "The gap of an oxide of Zn, Cd, In or tetravalent Sn in r²SCAN is often half the real one."], "structure": {"cell": {"a": 5.762, "b": 9.973, "c": 5.793, "beta": 109.44}, "sites": [["Na", "2a", 0, 0, 0], ["Na", "4g", 0, 0.3327, 0], ["Tl", "4h", 0, 0.1667, 0.5], ["In", "2d", 0, 0.5, 0.5], ["O", "4i", 0.2524, 0, 0.7205], ["O", "8j", 0.2346, 0.3392, 0.7224]], "relaxed_in": "r²SCAN", "starting_structure": "a calculated one from the Alexandria database"}, "values": {"refractive_index_at_long_wavelengths": 2.05, "electronic_permittivity": 4.19, "refractive_index_at_589_nm": 2.15, "refractive_index_at_589_nm_by_polarisation": {"perpendicular to the ab plane": 2.07, "along a": 2.19, "along b": 2.19}, "birefringence_at_long_wavelengths": 0.108, "birefringence_at_589_nm": 0.119, "abbe_number": null, "onset_of_direct_absorption_at_1_per_μm_eV": 2.89, "onset_above_band_gap_eV": 0.67, "onset_of_direct_absorption_at_10_per_μm_eV": 3.4, "direct_absorption_at_589_nm_per_μm": 0, "efficiency_of_an_ideal_solar_cell_0.5_μm_thick_by_direct_absorption_percent": 6.6}, "ground_state": {"method": "r²SCAN", "program": "dft", "energy_above_hull_meV_per_atom": 3, "magnetic_order": "none"}, "notes_on_the_results": {"notes": ["Every transition is moved up by 0.83 eV, which makes the least direct gap 2.32 eV, as in HSE06. The band gap in HSE06 is 2.23 eV, and without phonons nothing is absorbed between the two.", "The transition across r²SCAN's least direct gap, at Γ, is forbidden or nearly so: its Kane energy 2|p|²/m is under 0.01 eV. The first transition at that point whose mean Kane energy is 1 eV or more lies 0.58 eV higher.", "Direct absorption that is under 1 per μm, but can still matter in a thick piece, begins at the least direct gap of 2.32 eV.", "The polarisations' onsets lie close together: their spread, from where one reaches 1 per μm to where all do, is 0.06 eV.", "Up to 9 eV, the mean ε₂, smoothed by 0.1 eV, has peaks of 2.9 at 4.7 eV, 4.0 at 6.9 eV and 4.9 at 8.5 eV.", "The mean index rises by 0.1038 from 656 to 486 nm, for an Abbe number of 11.1, which doesn't count, since the crystal absorbs at or near those wavelengths.", "Sunlight (AM1.5G) offers 10.2 mA/cm² above the band gap of 2.23 eV, of which a film 500 nm thick on a mirror, with no reflection at its front, absorbs 3.8 by direct transitions. With only the radiative loss of a perfect absorber with that gap, a film's efficiency would be 6.6%."]}, "run_times": {"this_property": ["HSE06 single point with band energies (12 atoms, 96 k-points, bands at 5 k-points): 11 s on 16 vCPUs (AMD EPYC).", "r²SCAN single point with independent-particle optics (12 atoms, 96 k-points, 48-point k-mesh for the optics, 86 bands, k·p interpolation between the k-points): 62 s on 4 vCPUs (Intel Xeon).", "r²SCAN single point with independent-particle optics (12 atoms, 96 k-points, 1 k-point for the optics, 16 empty bands): 20 s on 4 vCPUs (Intel Xeon).", "Together these used 8.4 vCPU-minutes."]}}